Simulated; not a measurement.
{"formula": "CuPd2O5", "space_group": "C2/c", "property": "Bader charges", "method": {"name": "r²SCAN+U (U = 3 eV on Cu), with Bader's analysis of the density", "program": "our DFT code", "known_error": "In our tests on over 100 crystals, our DFT code's and VASP's mean charges of an element differed by 0.01 e in the median, and by about 0.3 e at most, in perchlorates, where our DFT code's match a calculation with all the electrons."}, "notes": ["A Bader charge is not an oxidation state: in a salt it's usually smaller, and in an alloy it also counts how the atoms share the space.", "Our own script averages the atoms' charges, and gives any maximum of the density on a bond between two like atoms of a non-metal or metalloid to those atoms.", "The remaining notes are on the crystal's structure and ground state.", "In our tests on ten oxides and oxychlorides of divalent Cu, the gap in r²SCAN with a U missed measured ones by 0.4 eV on average, and was from 1.0 too narrow to 0.4 too wide.", "r²SCAN+U can choose the wrong magnetic order, or give one to a crystal that really has none.", "Where Cu is beyond divalent, the gap and the moments can be false: r²SCAN with a U gave both to LaCuO₃, whose films are paramagnetic metals (Wang et al., arXiv:2504.07369, 2025)."], "caution": "The crystal's structure or ground state is in some doubt; see the notes after the results.", "values": {"mean_charges_e": {"Cu": 1.26, "Pd": 1.52, "O": -0.86}, "mean_basin_volumes_Å3": {"Cu": 9.8, "Pd": 11.2, "O": 10.7}}, "structure": {"cell": {"a": 10.577, "b": 5.058, "c": 6.989, "beta": 113.88}, "sites": [["Cu", "4a", 0, 0, 0], ["Pd", "8f", 0.1865, 0.4967, 0.3806], ["O", "4e", 0, 0.3097, 0.25], ["O", "8f", 0.1303, 0.1556, 0.9354], ["O", "8f", 0.1884, 0.3097, 0.63]], "relaxed_in": "r²SCAN+U (U = 3 eV on Cu)", "starting_structure": "a calculated one from the Open Quantum Materials Database"}, "ground_state": {"method": "r²SCAN+U", "program": "our DFT code", "energy_above_hull_meV_per_atom": 76, "magnetic_order": "ferromagnetic", "kind_of_order_is_decided_in_this_method": false}, "notes_on_the_results": {"notes": ["The remaining notes are on the crystal's structure and ground state.", "The magnetic order is undecided, since the lowest states are too close to rank with confidence."]}, "run_times": {"this_property": ["Our DFT code, r²SCAN+U single point with Bader charges (16 atoms, 288 k-points, spin-polarised): 34 s on 16 vCPUs (AMD EPYC)."]}}